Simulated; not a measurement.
{"formula": "CuCrHfS4", "space_group": "Cm", "property": "magnetic ordering temperature, exchange couplings and magnons", "method": {"name": "r²SCAN fit to collinear orders' energies, with a classical Monte Carlo", "program": "The DFT code and UppASD 6.0.2", "known_error": "On insulators in our tests, it came within a quarter of the measured ordering temperature for 8 of 17, and was mostly too high."}, "notes": ["The couplings are from the energies of collinear orders, with the relaxed crystal held. 16 runs were made, in cells of up to 28 atoms. The k-meshes have 18 to 48 points.", "The Curie–Weiss temperature is much rougher than an ordering temperature, and can have the wrong sign where couplings compete.", "A coupling's neighbours are the number of such pairs that an atom of its first site has, on average.", "With the same couplings, quantum spins S would have mean-field and Curie–Weiss temperatures (S + 1)/S times as large as these classical ones.", "For Cr, Mn, Fe and Ni, r²SCAN's couplings are about 1.2 to 2.2 times too strong (judging by Alaei et al., arXiv:2504.15764). Classical spins order too low, which partly hides that in the temperature.", "The values leave out spin–orbit coupling.", "The remaining notes are on the crystal's structure and ground state.", "r²SCAN can choose the wrong magnetic order, or give one to a crystal that really has none."], "caution": "Some of these results are doubtful; see the notes after them.", "structure": {"cell": {"a": 12.552, "b": 3.58, "c": 6.156, "beta": 98.79}, "sites": [["Cu", "2a", 0, 0, 0], ["Cr", "2a", 0.2176, 0, 0.0652], ["Hf", "2a", 0.712, 0, 0.5598], ["S", "2a", 0.0974, 0, 0.7065], ["S", "2a", 0.3253, 0, 0.4252], ["S", "2a", 0.5968, 0, 0.1838], ["S", "2a", 0.8229, 0, 0.9456]], "relaxed_in": "r²SCAN", "starting_structure": "a calculated one from the Alexandria database"}, "values": {"neel_temperature_K": 37, "mean_field_temperature_K": 98, "curie_weiss_temperature_K": 41, "model_keeps_the_order": true, "magnon_bandwidth_meV": 33, "fastest_magnon_speed_km_per_s": 4.6, "mean_spins_with_what_they_induce_μB": {"Cr": 3.0}, "chief_couplings": [{"pair": "Cr–Cr", "distance_Å": 3.58, "neighbours": 2, "spins": "parallel", "J_meV": 10.4}, {"pair": "Cr–Cr", "distance_Å": 6.16, "neighbours": 2, "spins": "opposed", "J_meV": 0.2}, {"pair": "Cr–Cr", "distance_Å": 7.12, "neighbours": 4, "spins": "opposed", "J_meV": -1.9}, {"pair": "Cr–Cr", "distance_Å": 7.16, "neighbours": 2, "spins": "parallel", "J_meV": -1.4}]}, "ground_state": {"method": "r²SCAN", "program": "dft", "energy_above_hull_meV_per_atom": 53, "magnetic_order": "antiferromagnetic"}, "notes_on_the_results": {"notes": ["They are fitted to E = −Σ J e·e over pairs of unit vectors, so a positive J favours parallel spins. There are 5 couplings, out to 7.2 Å, which take in those of longer bonds. Of the couplings, 1 is too small to tell from none, and taken as none. The fit misses the energies by 0.19 meV per spin, where those energies span 29 meV per spin.", "All of one atom's couplings add up to: Cr +25.4 meV. In such a sum each counts as positive where it favours this order. In the model, parallel spins lie 7.4 meV per spin above this order, with the structure held.", "In the model this order is stable against every small turn, so no spiral, canting or other order lies lower.", "In one direction its order has next to no stiffness, since its layers or chains are hardly coupled or since couplings cancel, and a lone layer or chain of such spins never quite orders. So the Monte Carlo's figure is only an estimate: the temperature at which the order spreads across the finite sample that was simulated, or across one of its layers. Whether and where the real crystal orders would depend on its anisotropy and on quantum fluctuations, which are left out.", "The magnons are from linear spin-wave theory without anisotropy. The long waves' speed in the slowest direction couldn't be settled.", "The remaining notes are on the crystal's structure and ground state.", "The crystal lies 53 meV per atom above another structure of this formula, one from the Materials Project in space group Imma.", "Without a U, the gap in r²SCAN of a compound with moments on an open d shell can be several times too narrow."]}, "run_times": {"this_property": ["r²SCAN single point, 8 runs (14 atoms, spin-polarised): from 34 s (48 k-points) to 47 s (36 k-points) on 4 vCPUs (Intel Xeon), summing to 5.2 min.", "r²SCAN single point, 8 runs (spin-polarised): from 12 s (14 atoms, 48 k-points) to 54 s (28 atoms, 24 k-points) on 16 vCPUs, summing to 3.5 min.", "UppASD, classical Heisenberg Monte Carlo temperature scan with the model's ground state and spin waves (2 spins and 10 couplings per cell, supercells of some thousands of spins): 28 s on 16 vCPUs (AMD EPYC).", "Together these used 84 vCPU-minutes."]}}